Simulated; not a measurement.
{"kind": "a ferroelectric domain wall's energy and its barrier to moving", "material": "HfO₂", "phase": "the polar orthorhombic phase (Pca2₁), with its long axis a, its polar and spacer layers of oxygen stacked along b, and its polar axis c. Its non-polar parent is taken as the cubic fluorite", "condition": "on its own relaxed lattice", "wall": "head-to-tail 90° wall on (011), a twin that exchanges b and c, by the operation (a,c,b)", "domains": "B is A under the operation (a,c,b) about a cation's site of the cubic fluorite. The tetragonal pattern is the oxygen columns' alternating shift along a.", "route": "As the wall moves, each oxygen stays within its own tetrahedron of cations.", "method": "Plane-wave PAW DFT at 0 K, with no applied field and no zero-point energy, in our DFT code, whose builds are named with the runs below. The main method is r²SCAN+rVV10, on whose forces the structures were relaxed. The periodic cell has 180 sites and two walls, and is 53 Å long. Its first two vectors are the single domain's, and its third was free. The two domains were joined at a plane and relaxed, from 1 start. The learned potential PET-MAD then relaxed 15 shaken or shifted copies of one wall, and DFT tried 1 of the other forms that it found. The step is a climbing elastic band of 7 images, on which one wall moves by 3.56 Å to its next like place, everywhere at once. PET-MAD relaxed 6 starting paths, and DFT 1 of them, with steps that the potential proposed. For those starts and steps, a rough term for long-range electric fields was added to the potential. All that was done again in r²SCAN and PBEsol, each from its own relaxed crystal. The values in LDA and HSE06 are single points on the main method's structures, stretched to each one's own lattice, which tend to agree better than separate relaxations would. Our DFT code's energies are on a 3×4×1 k-mesh through Γ, where the relaxations had it shifted, at a cutoff of 540 eV (510 in HSE06). Its search for lower electronic states was on for each of those points, which were closed shells, without spin. A real wall moves far more easily, by small nuclei and with the help of heat.", "numerical_checks": "In a few early wurtzites and PbTiO₃, VASP's wall energies and barriers on the same structures lay within 3% of these. In 19 walls a search three times as wide changed no energy by over 0.1%, and lowered no barrier by over 3.4 mJ/m² (7%). In short cells of 17 wurtzites and PbTiO₃ the RPA's wall energies lay 3 to 14% over r²SCAN's, and its barriers within 9%. In AgI, CuI and CuBr its energies were 25 to 290% higher, and its barriers up to 41%. In nine fluorites its energies lay within 3%, but for the Pbca wall's, which were about 10 mJ/m² (35 to 71%) lower, and its barriers were up to 54% higher. In longer cells GaN's values moved by under 1%, and the energy and barrier of PbTiO₃'s 90° wall by 1.5 and 11%.", "series": ["Domain walls in HfO₂, on its own relaxed lattice, changing the wall", "The head-to-tail 90° wall on (011), a twin that exchanges b and c, by the operation (a,c,b), moving so that each oxygen stays within its own tetrahedron of cations, in crystals of the fluorite family on their own lattices, changing the crystal"], "lab_check": "No measured wall energy, barrier or binding energy was found for HfO₂ or ZrO₂, so these values are unchecked. Of the first twelve 180° walls calculated in Hf₀.₅Zr₀.₅O₂, the main method's lowest is the one that is locally Pbca, which is the one that has been imaged (PMC8814215). That is a weak test, since earlier calculations agree. A preprint's line scans find more La at two of HfO₂'s walls than in the domains (arXiv:2603.15041), and our mark, set beforehand, was that La paired with a vacancy binds by over 0.05 eV at more than half of the walls. It does so at four of the six that were calculated, one of them by only 0.07 eV, and the other two give no binding, since the vacancy hops. That too is weak, as it tests only a sign, and our rule for telling a hop was settled after those runs.", "wall_energy_mJ_per_m2": {"r²SCAN+rVV10": 348.8, "r²SCAN": 320.2, "PBEsol": 313.7, "LDA": 346.0, "HSE06": 306.6}, "barrier_to_one_step_mJ_per_m2": {"r²SCAN+rVV10": 14.9, "r²SCAN": 14.3, "PBEsol": 17.4, "LDA": 19.6, "HSE06": 12.4}, "agreement": "The methods agree on the sign of the wall's energy, and span 12% of the largest value. The methods agree on the sign of the barrier, and span 37% of the largest value.", "frame": "The wall lies in the xy plane, with the domain A above it and B below, and a step moves it upwards, so that B grows. From the non-polar parent, A's cations are shifted against its anions towards +x, and B's towards −x, and at a 90° wall both towards +z as well. A row is a line of atoms along x.", "in_r²SCAN+rVV10": {"single_domain": {"lattice_Å": {"a": 5.231, "b": 5.018, "c": 5.043}, "change_of_polarisation_as_the_wall_passes_by_Berry_phases_µC_per_cm2": 76.6}, "expansion_across_the_wall_pm": 10, "offset_of_A's_cation_lattice_from_B's_along_x_and_y_pm": [32, -4], "rows_across_the_wall": {"columns": "element, height above the wall (Å), shift along x (Å) from the middle of its four cations in the cubic parent", "rows": ["O -8.2 0.398", "O -8.2 0.006", "O -6.5 0.395", "O -6.5 0.007", "O -4.7 0.375", "O -4.7 0.006", "O -2.9 0.319", "O -2.9 0.025", "O -1.1 0.204", "O -1.1 -0.023", "O 0.7 -0.143", "O 0.7 0.027", "O 2.4 -0.310", "O 2.4 0.000", "O 4.2 -0.375", "O 4.2 0.001", "O 6.0 -0.391", "O 6.0 -0.003", "O 7.8 -0.398", "O 7.8 -0.003"]}, "bonds_and_charges": {"about": "An ion's neighbours are the counter-ions within 1.27 times the mean of its three shortest bonds.", "in_a_domain": {"Hf": {"ions_by_number_of_neighbours": {"7": 4}, "shortest_mean_longest_bond_Å": [2.028, 2.143, 2.226], "least_and_most_Bader_charge": [2.73, 2.73]}, "O": {"least_and_most_Bader_charge": [-1.37, -1.36]}}, "within_2.9_Å_of_the_wall": {"Hf": {"ions_by_number_of_neighbours": {"6": 1, "7": 7}, "shortest_mean_longest_bond_Å": [2.009, 2.146, 2.364], "least_and_most_Bader_charge": [2.72, 2.74]}, "O": {"least_and_most_Bader_charge": [-1.38, -1.34]}}, "the_same_at_the_top_of_the_step": {"Hf": {"ions_by_number_of_neighbours": {"6": 1, "7": 5}, "shortest_mean_longest_bond_Å": [2.011, 2.152, 2.467], "least_and_most_Bader_charge": [2.73, 2.74]}, "O": {"least_and_most_Bader_charge": [-1.39, -1.34]}}}, "step": {"wall's_area_in_the_cell_Å2": 37.2, "images'_energies_meV": [0, 7, 18, 30, 35, 35, 21, 6, 0], "share_of_the_step's_dipole_by_formal_charges": [0.0, 0.1, 0.22, 0.36, 0.51, 0.64, 0.78, 0.92, 1.0], "furthest_move": "O, by 0.58 Å", "order": "The cell's 3 moving rows go together.", "field_that_would_tilt_every_image_below_the_start_to_first_order_MV_per_cm": 1.3}}, "in_r²SCAN": {"lattice_Å": {"a": 5.246, "b": 5.03, "c": 5.059}, "change_of_polarisation_as_the_wall_passes_by_Berry_phases_µC_per_cm2": 73.9}, "in_PBEsol": {"lattice_Å": {"a": 5.228, "b": 5.018, "c": 5.042}, "change_of_polarisation_as_the_wall_passes_by_Berry_phases_µC_per_cm2": 77.1}, "band_edges": {"about": "On the k-mesh, with the potentials lined up in the middles of the domains. The twins' steps in the potential leave a field in each domain, which moves the edges too.", "r²SCAN+rVV10": {"gap_of_a_single_domain_eV": 4.961, "gap_of_the_cell_with_walls_eV": 4.909, "shifts_of_its_valence_and_conduction_edges_eV": [0.06, 0.01], "rise_of_an_electron's_potential_energy_from_B_to_A_eV": 0.12}, "HSE06": {"gap_of_a_single_domain_eV": 6.096, "gap_of_the_cell_with_walls_eV": 6.046, "shifts_of_its_valence_and_conduction_edges_eV": [0.06, 0.01], "rise_of_an_electron's_potential_energy_from_B_to_A_eV": 0.13}}, "structure_in_r²SCAN+rVV10": {"about": "The atoms within 5.5 Å of the plane where the domains were joined, in Å.", "cell": [[7.114, 0.0, 0.0], [0.0, 5.231, 0.0], [3.572, -0.08, 53.563]], "atoms": ["Hf 3.168 0.170 -4.431", "Hf -0.525 -0.136 -4.556", "O 1.960 1.921 -4.646", "O 4.996 1.428 -4.363", "O 1.459 4.526 -5.084", "O 4.760 4.039 -4.645", "Hf 1.380 2.515 -2.675", "Hf 4.837 2.748 -2.743", "O 3.225 1.185 -2.571", "O 0.071 0.779 -2.866", "O 3.060 3.806 -2.858", "O -0.351 3.369 -3.304", "Hf -0.355 0.161 -0.858", "Hf 3.024 -0.148 -0.960", "O 5.386 1.817 -1.019", "O 1.347 1.516 -0.870", "O 5.030 4.408 -1.289", "O 1.249 4.133 -1.230", "Hf 5.115 2.717 0.868", "Hf 1.518 2.457 0.966", "O 6.760 1.126 1.009", "O 3.073 0.814 0.821", "O 6.933 3.721 0.771", "O 3.240 3.363 0.301", "Hf 3.351 0.158 2.781", "Hf 6.961 -0.200 2.628", "O 1.489 1.416 2.779", "O 4.634 1.862 2.621", "O 1.730 4.049 2.508", "O 5.012 4.450 2.131", "Hf 1.681 2.766 4.420", "Hf 5.143 2.432 4.567", "O 3.260 1.198 4.628", "O 6.360 0.678 4.357", "O 3.534 3.798 4.347", "O 6.838 3.298 3.869"]}, "run_times": ["r²SCAN+rVV10 relaxation of the unit cell in our DFT code, with starts or steps proposed by the learned potential PET-MAD, and its Berry phases (12 atoms): 73 s on 8 vCPUs (AMD EPYC).", "r²SCAN+rVV10 relaxations and elastic bands of a clean wall in our DFT code, with starts or steps proposed by the learned potential PET-MAD and a rough term for long-range fields (180 atoms): 5,433 s on 16 vCPUs (AMD EPYC).", "r²SCAN+rVV10 single points in our DFT code, with a search for lower electronic states (180 atoms): 1,580 s on 16 vCPUs (AMD EPYC).", "LDA relaxation of the unit cell in our DFT code, with starts or steps proposed by the learned potential PET-MAD, and its Berry phases (12 atoms): 55 s on 8 vCPUs (AMD EPYC).", "LDA single points in our DFT code, with a search for lower electronic states (180 atoms): 533 s on 16 vCPUs (AMD EPYC).", "HSE06 relaxation of the unit cell in our DFT code, with starts or steps proposed by the learned potential PET-MAD (12 atoms): 63 s on 8 vCPUs (AMD EPYC).", "HSE06 single points in our DFT code, with a search for lower electronic states (180 atoms): 220 s on one H200.", "r²SCAN relaxation of the unit cell in our DFT code, with starts or steps proposed by the learned potential PET-MAD, and its Berry phases (12 atoms): 61 s on 8 vCPUs (AMD EPYC).", "r²SCAN relaxations and elastic bands of a clean wall in our DFT code, with starts or steps proposed by the learned potential PET-MAD and a rough term for long-range fields (180 atoms): 6,413 s on 16 vCPUs (AMD EPYC).", "r²SCAN single points in our DFT code, with a search for lower electronic states (180 atoms): 1,701 s on 16 vCPUs (AMD EPYC).", "PBEsol relaxation of the unit cell in our DFT code, with starts or steps proposed by the learned potential PET-MAD, and its Berry phases (12 atoms): 63 s on 8 vCPUs (AMD EPYC).", "PBEsol relaxations and elastic bands of a clean wall in our DFT code, with starts or steps proposed by the learned potential PET-MAD and a rough term for long-range fields (180 atoms): 5,000 s on 16 vCPUs (AMD EPYC).", "PBEsol single points in our DFT code, with a search for lower electronic states (180 atoms): 478 s on 16 vCPUs (AMD EPYC)."]}